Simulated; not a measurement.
{"formula": "Ti3Pd4Zn2", "space_group": "C2/m", "property": "electric field gradients and quadrupole couplings", "method": {"name": "r²SCAN", "program": "our DFT code", "known_error": "In our tests on 74 crystals, 83 quadrupole couplings of various elements lay typically 10% from the measured ones, and within 25% four times in five, though small ones can be far off."}, "notes": ["The gradients are for atoms at rest. Vzz is the tensor's principal value of largest size. A coupling is the size of eQVzz/h, for the isotope's tabulated quadrupole moment Q (Stone, IAEA, INDC(NDS)-0833, 2021). A site's number counts its element's sites in the structure's order."], "caution": "Some of these results are doubtful; see the notes after them.", "structure": {"cell": {"a": 13.257, "b": 3.173, "c": 6.864, "beta": 109.82}, "sites": [["Ti", "2a", 0, 0, 0], ["Ti", "4i", 0.1324, 0, 0.6395], ["Pd", "4i", 0.2004, 0, 0.3157], ["Pd", "4i", 0.4846, 0, 0.69], ["Zn", "4i", 0.327, 0, 0.001]], "relaxed_in": "r²SCAN", "starting_structure": "a calculated one from the Alexandria database"}, "values": {"sites": {"Ti1": {"Vzz_1e21_V_per_m2": 2.9, "asymmetry": 0.61, "isotope": "49Ti", "quadrupole_coupling_size_MHz": 17.3, "highest_NQR_line_MHz": 3.56}, "Ti2": {"Vzz_1e21_V_per_m2": -2.29, "asymmetry": 0.15, "isotope": "49Ti", "quadrupole_coupling_size_MHz": 13.7, "highest_NQR_line_MHz": 2.92}, "Pd1": {"Vzz_1e21_V_per_m2": 3.52, "asymmetry": 0.56, "isotope": "105Pd", "quadrupole_coupling_size_MHz": 56.1, "highest_NQR_line_MHz": 16.0}, "Pd2": {"Vzz_1e21_V_per_m2": -5.37, "asymmetry": 0.8, "isotope": "105Pd", "quadrupole_coupling_size_MHz": 85.6, "highest_NQR_line_MHz": 23.4}, "Zn": {"Vzz_1e21_V_per_m2": -3.73, "asymmetry": 0.13, "Vzz_axis": "at 72° to its shortest bond (to Zn)", "isotope": "67Zn", "quadrupole_coupling_size_MHz": 11.0, "highest_NQR_line_MHz": 3.29}}}, "ground_state": {"method": "r²SCAN", "program": "our DFT code", "energy_above_hull_meV_per_atom": 55, "magnetic_order": "none"}, "notes_on_the_results": {"notes": ["The gradient at Pd1 and Pd2 is what is left of large parts that cancel. In our repeats of gradients over 0.3 × 10²¹ V/m² that passed our other checks, our DFT code's and VASP's sizes differed by over a quarter at 3 of 36 sites of Pd and 12 of 55 of Pt.", "At Ti1, Ti2, Pd1 and Pd2, a coarser mesh of k-points may change the gradient by up to a quarter, or by 0.04 × 10²¹ V/m² where it is small."]}, "run_times": {"this_property": ["Our DFT code, r²SCAN single point with electric field gradients, 2 runs (9 atoms): 32 s (1,470 k-points) and 34 s (2,916 k-points) on 16 vCPUs."]}}